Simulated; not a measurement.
{"formula": "CrF5", "space_group": "Pbcm", "property": "vacancy", "of": {"defect": "Cr vacancy", "charge": 0}, "method": {"name": "r²SCAN+U+rVV10 (U = 1 eV on Cr) supercell, relaxed in a fixed cell", "program": "dft", "known_error": ""}, "notes": ["It is in an antiferromagnetic supercell of 96 atoms that repeats every 11.0 Å.", "With a U, the energy of elemental Cr has a shift that is fitted to measured formation enthalpies.", "In the compound the chemical potential of Cr is at most its element's, and wherever it is lower, the vacancy costs less by as much.", "Only the neutral defect was calculated, though in a crystal with a gap a charged one may cost less.", "The remaining notes are on the crystal's structure and ground state.", "In our tests on five chlorides and bromides, the gap in r²SCAN with a U was up to 1.5 eV too narrow. We have tested no fluoride, whose gap may be several eV too narrow.", "r²SCAN+U+rVV10 can choose the wrong magnetic order, or give one to a crystal that really has none."], "caution": "Some of these results are doubtful; see the notes after them.", "structure": {"cell": {"a": 7.477, "b": 7.506, "c": 5.501}, "sites": [["Cr", "4d", 0.2409, 0.0885, 0.25], ["F", "4c", 0.1511, 0.25, 0], ["F", "4d", 0.0245, 0.0216, 0.25], ["F", "4d", 0.4194, 0.2278, 0.25], ["F", "8e", 0.3141, 0.5507, 0.5254]], "relaxed_in": "r²SCAN+U+rVV10 (U = 1 eV on Cr)", "starting_structure": "a calculated one from the Materials Project"}, "values": {"formation_energy_with_its_atom_put_in_its_element_eV": 13.8, "element_as": "Cr's fitted energy", "change_of_net_moment_muB": 0.0}, "ground_state": {"method": "r²SCAN+U+rVV10", "program": "dft", "energy_above_hull_meV_per_atom": 0, "magnetic_order": "antiferromagnetic"}, "notes_on_the_results": {"notes": ["Those differ slightly, which adds to the error of any difference between the runs, and can by itself fail a check.", "Relaxing moves the nearest atoms: 6 F by between 0.37 Å inwards and 0.42 Å outwards. That counts only the distance from the site, and the whole move is up to 1.56 Å. The distances that shorten by 0.4 Å or more, to under 3.6 Å, are 2 F–F from 2.55 to 1.40 Å, 1 F–F from 3.01 to 2.53 Å, 1 F–F from 3.79 to 2.71 Å, 1 F–F from 3.33 to 2.81 Å, 1 F–F from 4.27 to 2.87 Å, 1 F–F from 3.94 to 2.98 Å and 3 more, which may include new bonds.", "The crystal's gap in r²SCAN+U+rVV10 is 1.08 eV, and the vacancy leaves 1.0 electrons in it, about 0.3 eV above the valence band, and 1.0 empty states in it, about 0.4 eV above the valence band.", "If Cr's charge in the crystal is +5, as was assumed, its vacancy leaves five holes. A U can hold them on single atoms, so relaxations were started with them on chosen atoms, and with none chosen. In the lowest, they go partly to 1 Cr at 3.7 Å from the empty site. The moment within that atom's sphere is 0.5 μB, against 0.8 in the crystal. Every start ended in that state. No start put a lone hole on a single anion. Other placements may be lower.", "A learned potential (PET-OMat) gave DFT its first guess. It also pushed the atoms around this vacancy to look for other minima, and the lowest that it reached in that way led DFT to the form that counts. Such a search can miss a still lower one. Four further starting structures for DFT had a new bond between two of the vacancy's anions, or one anion moved into the empty site. Those gave no clearly lower form. Also relaxed: the same site from a starting structure with an anion in the empty site, 1.28 eV higher (its largest move is F's 1.84 Å, its shortest new contact is F–F at 1.40 Å and its highest filled level lies about 0.6 eV above the valence band); the same site from a starting structure with bonded anions, 2.17 eV higher (its largest move is F's 1.49 Å, its shortest new contact is F–F at 1.40 Å and its highest filled level lies about 0.4 eV above the valence band); the same site from a starting structure with bonded anions, 2.19 eV higher (its largest move is F's 0.61 Å and its highest filled level lies about 0.3 eV above the valence band)."]}, "run_times": {"this_property": ["The learned potential PET-OMat, relaxations of a supercell with a vacancy (95 atoms, 1 defect position): 3.4 min on 16 vCPUs (Intel Xeon).", "r²SCAN+U+rVV10 relaxation in a fixed cell, 5 runs (95 atoms, 4 k-points, spin-polarised): from 20 min (7 steps) to 1.8 h (30 steps) on 16 vCPUs (AMD EPYC), summing to 4.4 h.", "r²SCAN+U+rVV10 relaxation in a fixed cell (95 atoms, 4 k-points, spin-polarised, 31 steps): 3.1 h on 32 vCPUs (AMD EPYC).", "r²SCAN+U+rVV10 single point (24 atoms, 16 k-points, spin-polarised): 15 s on 4 vCPUs (AMD EPYC).", "r²SCAN+U+rVV10 single point (24 atoms, 64 k-points, spin-polarised): 17 s on 16 vCPUs (AMD EPYC).", "r²SCAN+U+rVV10 relaxation in a fixed cell, 11 runs (4 k-points, spin-polarised): from 82 s (96 atoms, 6 steps) to 13 min (95 atoms, 32 steps) on 16 vCPUs (AMD EPYC), summing to 72 min.", "r²SCAN+U+rVV10 relaxation in a fixed cell, with its SCF unconverged (95 atoms, 4 k-points, spin-polarised): 12 min on 16 vCPUs (AMD EPYC).", "r²SCAN+U+rVV10 single point (95 atoms, 16 k-points, spin-polarised): 23 min on 16 vCPUs (AMD EPYC).", "Together these used 199 vCPU-hours.", "Its runs, timed or not, include those on the perfect crystal, but not any shared ones behind its element's energy."]}}